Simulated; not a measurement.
{"series": "O, at the vacancy that N274 leaves in a stack of Si₃N₄ on the polar faces of Al₀.₂₅Ga₀.₇₅N, and in stacks of the same bonding, by the channel's share of Al", "what_changes": "the channel's share of Al", "about": "These values are gathered from the members' own records, and the series may have further members that aren't given here. A pair of members is compared in the methods that have both. The methods disagree on it if two put it in opposite orders, each by more than any stated margin, and it's otherwise too close to tell if one is within that margin. Signs are counted likewise. A percentage is null where the mean size is within the margin. Agreement between methods doesn't show that they're right.", "quantities": [{"quantity": "the binding energy against the free atoms or radicals, in eV, with the Fermi level at mid-gap in the material that each member names", "methods_and_checks": [{"for": ["0%: a vacancy of N, with GaN"], "about": "Plane-wave PAW DFT, with waves that fade out about a cutoff of 510 eV and end at 561, the one k-point (¼, ¼, ¼) and 0.01 eV of Gaussian smearing. The meta-GGA r²SCAN and the screened hybrid HSE06 each relaxed all the atoms, at a fixed lattice. The learned potential PET-MAD proposed the forms. Each defect is in its lowest held charge, and a group such as OH is whole unless a note says otherwise. A layer's band edges are calculated apart, in the same functional on a k-mesh, and lined up by the potential at its inner atoms. They are the bulk material's, and lack a thin layer's confinement, though a monolayer's are those of the lone sheet. A crystal's have r²SCAN's shift from spin–orbit coupling, which nothing else has, and a glass's lie in the tails of its bands. Against 10 measured activation energies of H₂'s reaction with dangling bonds and of the H's loss, with zero-point terms, HSE06 was 0.35 eV off on average (16% of their size). That missed our marks, but beat predicting no change between like cases. The others' mean misses were: HISS 0.36 eV (17%), r²SCAN 0.39 eV (18%). At the Si and Ge of a channel, its barriers counted from H₂ in the gas were on average 0.33 eV too low (21%), and its energies to free an H atom 0.48 eV too high (18%). Some of the measured barriers count from H₂ dissolved in the oxide, which could move that first error by 0.1 eV (6%) either way. Those are all in Si, SiGe, SiC or SiO₂, and no other material's, passivant's or step's energy was checked. r²SCAN's anharmonic X–H stretches were on average 2.6% from 12 measured ones, some of them on free surfaces. That failed our check, as it did no better between like cases than predicting no change. Against 10 measured levels of dangling bonds at Si and SiC under SiO₂, HSE06 was 0.58 eV off on average (28% of the gap). That failed our check, as it did no better between like cases than predicting no change. On Si its +1/0 levels were on average 0.31 eV too low (28%), and its 0/−1 levels 0.13 eV too high (12%). On SiC those of a C adatom over a second-layer C, which may not be the measured centre, were 2.01 eV too high (62%). On the hollow site, which was tried afterwards, its +1/0 level was 0.43 eV too low (13%), and its 0/−1 level 0.92 eV too high (28%). Against 46 measured levels of main-group defects in bulk crystals, placed in the middle of such stacks' channels, HSE06 gave a value for 43, and was 0.13 eV off on average (7% of the gap). That missed our marks, but beat predicting no change between like cases. Against 24 measured levels of transition metals placed likewise, HSE06 was 0.18 eV off on average (13% of the gap). That passed our check. Against 9 measured levels in insulators, which are less surely assigned, HSE06 gave a value for 7, and was 0.54 eV off on average (8% of the insulator's calculated gap), mostly too low. That missed our marks, but beat predicting no change between like cases. Against 36 measured valence offsets at insulators, HSE06 was 0.73 eV off on average (36% of their size), mostly too low. That missed our marks, but beat predicting no change between like cases. HSE06's isotropic hyperfine couplings were a median of 22% from 9 measured ones. That missed our marks, but beat predicting no change between like cases. For Si₃N₄ on the polar faces of GaN, the HSE06 barrier for holes from amorphous Si₃N₄ into GaN, at its (0001) face, is 0.10 eV (23%) over the median of 4 laboratories' measurements, which span 1.6 eV. For Si₃N₄ on the polar faces of GaN, the HSE06 barrier for holes from GaN into amorphous Si₃N₄, at its (000-1) face, is 0.51 eV (11% of the latter layer's calculated gap) under the median of 2 laboratories' measurements. At the nitride's K centre (a dangling bond on Si with three N behind it), HSE06 had the neutral's spin on that Si, as measured, at 6 of 6 sites, and the measured negative U at 2 of 6 sites (with no value at 1). The mean of its two levels was 1.22 eV too low (27% of the gap). This is no independent check. "}, {"for": ["25%: a vacancy of N, with Al₀.₂₅Ga₀.₇₅N"], "about": "Plane-wave PAW DFT, with waves that fade out about a cutoff of 510 eV and end at 561, the one k-point (¼, ¼, ¼) and 0.01 eV of Gaussian smearing. The meta-GGA r²SCAN and the screened hybrid HSE06 each relaxed all the atoms, at a fixed lattice. The learned potential PET-MAD proposed the forms. Each defect is in its lowest held charge, and a group such as OH is whole unless a note says otherwise. A layer's band edges are calculated apart, in the same functional on a k-mesh, and lined up by the potential at its inner atoms. They are the bulk material's, and lack a thin layer's confinement, though a monolayer's are those of the lone sheet. A crystal's have r²SCAN's shift from spin–orbit coupling, which nothing else has, and a glass's lie in the tails of its bands. Against 10 measured activation energies of H₂'s reaction with dangling bonds and of the H's loss, with zero-point terms, HSE06 was 0.35 eV off on average (16% of their size). That missed our marks, but beat predicting no change between like cases. The others' mean misses were: HISS 0.36 eV (17%), r²SCAN 0.39 eV (18%). At the Si and Ge of a channel, its barriers counted from H₂ in the gas were on average 0.33 eV too low (21%), and its energies to free an H atom 0.48 eV too high (18%). Some of the measured barriers count from H₂ dissolved in the oxide, which could move that first error by 0.1 eV (6%) either way. Those are all in Si, SiGe, SiC or SiO₂, and no other material's, passivant's or step's energy was checked. r²SCAN's anharmonic X–H stretches were on average 2.6% from 12 measured ones, some of them on free surfaces. That failed our check, as it did no better between like cases than predicting no change. Against 10 measured levels of dangling bonds at Si and SiC under SiO₂, HSE06 was 0.58 eV off on average (28% of the gap). That failed our check, as it did no better between like cases than predicting no change. On Si its +1/0 levels were on average 0.31 eV too low (28%), and its 0/−1 levels 0.13 eV too high (12%). On SiC those of a C adatom over a second-layer C, which may not be the measured centre, were 2.01 eV too high (62%). On the hollow site, which was tried afterwards, its +1/0 level was 0.43 eV too low (13%), and its 0/−1 level 0.92 eV too high (28%). Against 46 measured levels of main-group defects in bulk crystals, placed in the middle of such stacks' channels, HSE06 gave a value for 43, and was 0.13 eV off on average (7% of the gap). That missed our marks, but beat predicting no change between like cases. Against 24 measured levels of transition metals placed likewise, HSE06 was 0.18 eV off on average (13% of the gap). That passed our check. Against 9 measured levels in insulators, which are less surely assigned, HSE06 gave a value for 7, and was 0.54 eV off on average (8% of the insulator's calculated gap), mostly too low. That missed our marks, but beat predicting no change between like cases. Against 36 measured valence offsets at insulators, HSE06 was 0.73 eV off on average (36% of their size), mostly too low. That missed our marks, but beat predicting no change between like cases. HSE06's isotropic hyperfine couplings were a median of 22% from 9 measured ones. That missed our marks, but beat predicting no change between like cases. For Si₃N₄ on the polar faces of Al₀.₂₅Ga₀.₇₅N, the HSE06 barrier for holes from Al₀.₂₅Ga₀.₇₅N into amorphous Si₃N₄, at its (0001) face, is 0.83 eV (19% of the latter layer's calculated gap) under one laboratory's measurement. For Si₃N₄ on the polar faces of Al₀.₂₅Ga₀.₇₅N, the HSE06 barrier for electrons from Al₀.₂₅Ga₀.₇₅N into amorphous Si₃N₄, at its (0001) face, is 0.70 eV (94%) over one laboratory's measurement. At the nitride's K centre (a dangling bond on Si with three N behind it), HSE06 had the neutral's spin on that Si, as measured, at 6 of 6 sites, and the measured negative U at 2 of 6 sites (with no value at 1). The mean of its two levels was 1.22 eV too low (27% of the gap). This is no independent check. "}], "members": [{"member": "0%: a vacancy of N, with GaN", "note": "At mid-gap HSE06 has the charge +1 when bare, and +1 with the passivant. ", "HSE06": 7.52, "HISS": 7.79, "r²SCAN": 7.82}, {"member": "25%: a vacancy of N, with Al₀.₂₅Ga₀.₇₅N", "note": "At mid-gap HSE06 has the charge +1 when bare, and +1 with the passivant.", "HSE06": 7.07, "HISS": 7.17, "r²SCAN": 7.46}], "agreement": {"margin": 0.05, "all methods": {"on_each_member's_sign": {"agree": 2, "disagree": 0}, "on_each_pair's_order": {"agree": 1, "disagree": 0}}, "HISS against HSE06": {"on_each_member's_sign": {"agree": 2, "disagree": 0}, "on_each_pair's_order": {"agree": 1, "disagree": 0}, "mean_difference": 0.185, "mean_absolute_difference_as_percent_of_the_mean_size": 2.5, "mean_absolute_difference_in_changes_between_members_as_percent_of_their_mean_size": 37.8}, "r²SCAN against HSE06": {"on_each_member's_sign": {"agree": 2, "disagree": 0}, "on_each_pair's_order": {"agree": 1, "disagree": 0}, "mean_difference": 0.345, "mean_absolute_difference_as_percent_of_the_mean_size": 4.7, "mean_absolute_difference_in_changes_between_members_as_percent_of_their_mean_size": 20.0}}}, {"quantity": "the energy that passivation takes up, in eV, with atoms exchanged with their elements and the Fermi level at mid-gap in the material that each member names", "methods_and_checks": [{"for": ["0%: a vacancy of N, with GaN"], "about": "Plane-wave PAW DFT, with waves that fade out about a cutoff of 510 eV and end at 561, the one k-point (¼, ¼, ¼) and 0.01 eV of Gaussian smearing. The meta-GGA r²SCAN and the screened hybrid HSE06 each relaxed all the atoms, at a fixed lattice. The learned potential PET-MAD proposed the forms. Each defect is in its lowest held charge, and a group such as OH is whole unless a note says otherwise. A layer's band edges are calculated apart, in the same functional on a k-mesh, and lined up by the potential at its inner atoms. They are the bulk material's, and lack a thin layer's confinement, though a monolayer's are those of the lone sheet. A crystal's have r²SCAN's shift from spin–orbit coupling, which nothing else has, and a glass's lie in the tails of its bands. Against 10 measured activation energies of H₂'s reaction with dangling bonds and of the H's loss, with zero-point terms, HSE06 was 0.35 eV off on average (16% of their size). That missed our marks, but beat predicting no change between like cases. The others' mean misses were: HISS 0.36 eV (17%), r²SCAN 0.39 eV (18%). At the Si and Ge of a channel, its barriers counted from H₂ in the gas were on average 0.33 eV too low (21%), and its energies to free an H atom 0.48 eV too high (18%). Some of the measured barriers count from H₂ dissolved in the oxide, which could move that first error by 0.1 eV (6%) either way. Those are all in Si, SiGe, SiC or SiO₂, and no other material's, passivant's or step's energy was checked. r²SCAN's anharmonic X–H stretches were on average 2.6% from 12 measured ones, some of them on free surfaces. That failed our check, as it did no better between like cases than predicting no change. Against 10 measured levels of dangling bonds at Si and SiC under SiO₂, HSE06 was 0.58 eV off on average (28% of the gap). That failed our check, as it did no better between like cases than predicting no change. On Si its +1/0 levels were on average 0.31 eV too low (28%), and its 0/−1 levels 0.13 eV too high (12%). On SiC those of a C adatom over a second-layer C, which may not be the measured centre, were 2.01 eV too high (62%). On the hollow site, which was tried afterwards, its +1/0 level was 0.43 eV too low (13%), and its 0/−1 level 0.92 eV too high (28%). Against 46 measured levels of main-group defects in bulk crystals, placed in the middle of such stacks' channels, HSE06 gave a value for 43, and was 0.13 eV off on average (7% of the gap). That missed our marks, but beat predicting no change between like cases. Against 24 measured levels of transition metals placed likewise, HSE06 was 0.18 eV off on average (13% of the gap). That passed our check. Against 9 measured levels in insulators, which are less surely assigned, HSE06 gave a value for 7, and was 0.54 eV off on average (8% of the insulator's calculated gap), mostly too low. That missed our marks, but beat predicting no change between like cases. Against 36 measured valence offsets at insulators, HSE06 was 0.73 eV off on average (36% of their size), mostly too low. That missed our marks, but beat predicting no change between like cases. HSE06's isotropic hyperfine couplings were a median of 22% from 9 measured ones. That missed our marks, but beat predicting no change between like cases. For Si₃N₄ on the polar faces of GaN, the HSE06 barrier for holes from amorphous Si₃N₄ into GaN, at its (0001) face, is 0.10 eV (23%) over the median of 4 laboratories' measurements, which span 1.6 eV. For Si₃N₄ on the polar faces of GaN, the HSE06 barrier for holes from GaN into amorphous Si₃N₄, at its (000-1) face, is 0.51 eV (11% of the latter layer's calculated gap) under the median of 2 laboratories' measurements. At the nitride's K centre (a dangling bond on Si with three N behind it), HSE06 had the neutral's spin on that Si, as measured, at 6 of 6 sites, and the measured negative U at 2 of 6 sites (with no value at 1). The mean of its two levels was 1.22 eV too low (27% of the gap). This is no independent check. "}, {"for": ["25%: a vacancy of N, with Al₀.₂₅Ga₀.₇₅N"], "about": "Plane-wave PAW DFT, with waves that fade out about a cutoff of 510 eV and end at 561, the one k-point (¼, ¼, ¼) and 0.01 eV of Gaussian smearing. The meta-GGA r²SCAN and the screened hybrid HSE06 each relaxed all the atoms, at a fixed lattice. The learned potential PET-MAD proposed the forms. Each defect is in its lowest held charge, and a group such as OH is whole unless a note says otherwise. A layer's band edges are calculated apart, in the same functional on a k-mesh, and lined up by the potential at its inner atoms. They are the bulk material's, and lack a thin layer's confinement, though a monolayer's are those of the lone sheet. A crystal's have r²SCAN's shift from spin–orbit coupling, which nothing else has, and a glass's lie in the tails of its bands. Against 10 measured activation energies of H₂'s reaction with dangling bonds and of the H's loss, with zero-point terms, HSE06 was 0.35 eV off on average (16% of their size). That missed our marks, but beat predicting no change between like cases. The others' mean misses were: HISS 0.36 eV (17%), r²SCAN 0.39 eV (18%). At the Si and Ge of a channel, its barriers counted from H₂ in the gas were on average 0.33 eV too low (21%), and its energies to free an H atom 0.48 eV too high (18%). Some of the measured barriers count from H₂ dissolved in the oxide, which could move that first error by 0.1 eV (6%) either way. Those are all in Si, SiGe, SiC or SiO₂, and no other material's, passivant's or step's energy was checked. r²SCAN's anharmonic X–H stretches were on average 2.6% from 12 measured ones, some of them on free surfaces. That failed our check, as it did no better between like cases than predicting no change. Against 10 measured levels of dangling bonds at Si and SiC under SiO₂, HSE06 was 0.58 eV off on average (28% of the gap). That failed our check, as it did no better between like cases than predicting no change. On Si its +1/0 levels were on average 0.31 eV too low (28%), and its 0/−1 levels 0.13 eV too high (12%). On SiC those of a C adatom over a second-layer C, which may not be the measured centre, were 2.01 eV too high (62%). On the hollow site, which was tried afterwards, its +1/0 level was 0.43 eV too low (13%), and its 0/−1 level 0.92 eV too high (28%). Against 46 measured levels of main-group defects in bulk crystals, placed in the middle of such stacks' channels, HSE06 gave a value for 43, and was 0.13 eV off on average (7% of the gap). That missed our marks, but beat predicting no change between like cases. Against 24 measured levels of transition metals placed likewise, HSE06 was 0.18 eV off on average (13% of the gap). That passed our check. Against 9 measured levels in insulators, which are less surely assigned, HSE06 gave a value for 7, and was 0.54 eV off on average (8% of the insulator's calculated gap), mostly too low. That missed our marks, but beat predicting no change between like cases. Against 36 measured valence offsets at insulators, HSE06 was 0.73 eV off on average (36% of their size), mostly too low. That missed our marks, but beat predicting no change between like cases. HSE06's isotropic hyperfine couplings were a median of 22% from 9 measured ones. That missed our marks, but beat predicting no change between like cases. For Si₃N₄ on the polar faces of Al₀.₂₅Ga₀.₇₅N, the HSE06 barrier for holes from Al₀.₂₅Ga₀.₇₅N into amorphous Si₃N₄, at its (0001) face, is 0.83 eV (19% of the latter layer's calculated gap) under one laboratory's measurement. For Si₃N₄ on the polar faces of Al₀.₂₅Ga₀.₇₅N, the HSE06 barrier for electrons from Al₀.₂₅Ga₀.₇₅N into amorphous Si₃N₄, at its (0001) face, is 0.70 eV (94%) over one laboratory's measurement. At the nitride's K centre (a dangling bond on Si with three N behind it), HSE06 had the neutral's spin on that Si, as measured, at 6 of 6 sites, and the measured negative U at 2 of 6 sites (with no value at 1). The mean of its two levels was 1.22 eV too low (27% of the gap). This is no independent check. "}], "members": [{"member": "0%: a vacancy of N, with GaN", "note": "At mid-gap HSE06 has the charge +1 when bare, and +1 with the passivant. ", "HSE06": -4.8, "r²SCAN": -4.99}, {"member": "25%: a vacancy of N, with Al₀.₂₅Ga₀.₇₅N", "note": "At mid-gap HSE06 has the charge +1 when bare, and +1 with the passivant.", "HSE06": -4.35, "HISS": -4.64, "r²SCAN": -4.63}]}, {"quantity": "the level +1/0 with the passivant, in eV over the valence edge of the material that each member names", "methods_and_checks": [{"for": ["0%: a vacancy of N, with GaN"], "about": "Plane-wave PAW DFT, with waves that fade out about a cutoff of 510 eV and end at 561, the one k-point (¼, ¼, ¼) and 0.01 eV of Gaussian smearing. The meta-GGA r²SCAN and the screened hybrid HSE06 each relaxed all the atoms, at a fixed lattice. The learned potential PET-MAD proposed the forms. Each defect is in its lowest held charge, and a group such as OH is whole unless a note says otherwise. A layer's band edges are calculated apart, in the same functional on a k-mesh, and lined up by the potential at its inner atoms. They are the bulk material's, and lack a thin layer's confinement, though a monolayer's are those of the lone sheet. A crystal's have r²SCAN's shift from spin–orbit coupling, which nothing else has, and a glass's lie in the tails of its bands. Against 10 measured activation energies of H₂'s reaction with dangling bonds and of the H's loss, with zero-point terms, HSE06 was 0.35 eV off on average (16% of their size). That missed our marks, but beat predicting no change between like cases. The others' mean misses were: HISS 0.36 eV (17%), r²SCAN 0.39 eV (18%). At the Si and Ge of a channel, its barriers counted from H₂ in the gas were on average 0.33 eV too low (21%), and its energies to free an H atom 0.48 eV too high (18%). Some of the measured barriers count from H₂ dissolved in the oxide, which could move that first error by 0.1 eV (6%) either way. Those are all in Si, SiGe, SiC or SiO₂, and no other material's, passivant's or step's energy was checked. r²SCAN's anharmonic X–H stretches were on average 2.6% from 12 measured ones, some of them on free surfaces. That failed our check, as it did no better between like cases than predicting no change. Against 10 measured levels of dangling bonds at Si and SiC under SiO₂, HSE06 was 0.58 eV off on average (28% of the gap). That failed our check, as it did no better between like cases than predicting no change. On Si its +1/0 levels were on average 0.31 eV too low (28%), and its 0/−1 levels 0.13 eV too high (12%). On SiC those of a C adatom over a second-layer C, which may not be the measured centre, were 2.01 eV too high (62%). On the hollow site, which was tried afterwards, its +1/0 level was 0.43 eV too low (13%), and its 0/−1 level 0.92 eV too high (28%). Against 46 measured levels of main-group defects in bulk crystals, placed in the middle of such stacks' channels, HSE06 gave a value for 43, and was 0.13 eV off on average (7% of the gap). That missed our marks, but beat predicting no change between like cases. Against 24 measured levels of transition metals placed likewise, HSE06 was 0.18 eV off on average (13% of the gap). That passed our check. Against 9 measured levels in insulators, which are less surely assigned, HSE06 gave a value for 7, and was 0.54 eV off on average (8% of the insulator's calculated gap), mostly too low. That missed our marks, but beat predicting no change between like cases. Against 36 measured valence offsets at insulators, HSE06 was 0.73 eV off on average (36% of their size), mostly too low. That missed our marks, but beat predicting no change between like cases. HSE06's isotropic hyperfine couplings were a median of 22% from 9 measured ones. That missed our marks, but beat predicting no change between like cases. For Si₃N₄ on the polar faces of GaN, the HSE06 barrier for holes from amorphous Si₃N₄ into GaN, at its (0001) face, is 0.10 eV (23%) over the median of 4 laboratories' measurements, which span 1.6 eV. For Si₃N₄ on the polar faces of GaN, the HSE06 barrier for holes from GaN into amorphous Si₃N₄, at its (000-1) face, is 0.51 eV (11% of the latter layer's calculated gap) under the median of 2 laboratories' measurements. At the nitride's K centre (a dangling bond on Si with three N behind it), HSE06 had the neutral's spin on that Si, as measured, at 6 of 6 sites, and the measured negative U at 2 of 6 sites (with no value at 1). The mean of its two levels was 1.22 eV too low (27% of the gap). This is no independent check. "}, {"for": ["25%: a vacancy of N, with Al₀.₂₅Ga₀.₇₅N"], "about": "Plane-wave PAW DFT, with waves that fade out about a cutoff of 510 eV and end at 561, the one k-point (¼, ¼, ¼) and 0.01 eV of Gaussian smearing. The meta-GGA r²SCAN and the screened hybrid HSE06 each relaxed all the atoms, at a fixed lattice. The learned potential PET-MAD proposed the forms. Each defect is in its lowest held charge, and a group such as OH is whole unless a note says otherwise. A layer's band edges are calculated apart, in the same functional on a k-mesh, and lined up by the potential at its inner atoms. They are the bulk material's, and lack a thin layer's confinement, though a monolayer's are those of the lone sheet. A crystal's have r²SCAN's shift from spin–orbit coupling, which nothing else has, and a glass's lie in the tails of its bands. Against 10 measured activation energies of H₂'s reaction with dangling bonds and of the H's loss, with zero-point terms, HSE06 was 0.35 eV off on average (16% of their size). That missed our marks, but beat predicting no change between like cases. The others' mean misses were: HISS 0.36 eV (17%), r²SCAN 0.39 eV (18%). At the Si and Ge of a channel, its barriers counted from H₂ in the gas were on average 0.33 eV too low (21%), and its energies to free an H atom 0.48 eV too high (18%). Some of the measured barriers count from H₂ dissolved in the oxide, which could move that first error by 0.1 eV (6%) either way. Those are all in Si, SiGe, SiC or SiO₂, and no other material's, passivant's or step's energy was checked. r²SCAN's anharmonic X–H stretches were on average 2.6% from 12 measured ones, some of them on free surfaces. That failed our check, as it did no better between like cases than predicting no change. Against 10 measured levels of dangling bonds at Si and SiC under SiO₂, HSE06 was 0.58 eV off on average (28% of the gap). That failed our check, as it did no better between like cases than predicting no change. On Si its +1/0 levels were on average 0.31 eV too low (28%), and its 0/−1 levels 0.13 eV too high (12%). On SiC those of a C adatom over a second-layer C, which may not be the measured centre, were 2.01 eV too high (62%). On the hollow site, which was tried afterwards, its +1/0 level was 0.43 eV too low (13%), and its 0/−1 level 0.92 eV too high (28%). Against 46 measured levels of main-group defects in bulk crystals, placed in the middle of such stacks' channels, HSE06 gave a value for 43, and was 0.13 eV off on average (7% of the gap). That missed our marks, but beat predicting no change between like cases. Against 24 measured levels of transition metals placed likewise, HSE06 was 0.18 eV off on average (13% of the gap). That passed our check. Against 9 measured levels in insulators, which are less surely assigned, HSE06 gave a value for 7, and was 0.54 eV off on average (8% of the insulator's calculated gap), mostly too low. That missed our marks, but beat predicting no change between like cases. Against 36 measured valence offsets at insulators, HSE06 was 0.73 eV off on average (36% of their size), mostly too low. That missed our marks, but beat predicting no change between like cases. HSE06's isotropic hyperfine couplings were a median of 22% from 9 measured ones. That missed our marks, but beat predicting no change between like cases. For Si₃N₄ on the polar faces of Al₀.₂₅Ga₀.₇₅N, the HSE06 barrier for holes from Al₀.₂₅Ga₀.₇₅N into amorphous Si₃N₄, at its (0001) face, is 0.83 eV (19% of the latter layer's calculated gap) under one laboratory's measurement. For Si₃N₄ on the polar faces of Al₀.₂₅Ga₀.₇₅N, the HSE06 barrier for electrons from Al₀.₂₅Ga₀.₇₅N into amorphous Si₃N₄, at its (0001) face, is 0.70 eV (94%) over one laboratory's measurement. At the nitride's K centre (a dangling bond on Si with three N behind it), HSE06 had the neutral's spin on that Si, as measured, at 6 of 6 sites, and the measured negative U at 2 of 6 sites (with no value at 1). The mean of its two levels was 1.22 eV too low (27% of the gap). This is no independent check. "}], "members": [{"member": "0%: a vacancy of N, with GaN", "note": "In HSE06 these two charges are never the lowest together. ", "HSE06": 3.68, "HISS": 3.98, "TASK": 3.43, "r²SCAN": 3.0}, {"member": "25%: a vacancy of N, with Al₀.₂₅Ga₀.₇₅N", "note": "In HSE06 these two charges are never the lowest together.", "HSE06": 3.91, "HISS": 4.24, "TASK": 3.66, "r²SCAN": 3.22}], "agreement": {"margin": 0.05, "HISS against HSE06": {"on_each_member's_sign": {"agree": 2, "disagree": 0}, "on_each_pair's_order": {"agree": 1, "disagree": 0}, "mean_difference": 0.315, "mean_absolute_difference_as_percent_of_the_mean_size": 8.3, "mean_absolute_difference_in_changes_between_members_as_percent_of_their_mean_size": 13.0}, "TASK against HSE06": {"on_each_member's_sign": {"agree": 2, "disagree": 0}, "on_each_pair's_order": {"agree": 1, "disagree": 0}, "mean_difference": -0.25, "mean_absolute_difference_as_percent_of_the_mean_size": 6.6, "mean_absolute_difference_in_changes_between_members_as_percent_of_their_mean_size": 0.0}, "r²SCAN against HSE06": {"on_each_member's_sign": {"agree": 2, "disagree": 0}, "on_each_pair's_order": {"agree": 1, "disagree": 0}, "mean_difference": -0.685, "mean_absolute_difference_as_percent_of_the_mean_size": 18.1, "mean_absolute_difference_in_changes_between_members_as_percent_of_their_mean_size": 4.3}}}, {"quantity": "the level +1/−1 with the passivant, in eV over the valence edge of the material that each member names", "methods_and_checks": [{"for": ["0%: a vacancy of N, with GaN"], "about": "Plane-wave PAW DFT, with waves that fade out about a cutoff of 510 eV and end at 561, the one k-point (¼, ¼, ¼) and 0.01 eV of Gaussian smearing. The meta-GGA r²SCAN and the screened hybrid HSE06 each relaxed all the atoms, at a fixed lattice. The learned potential PET-MAD proposed the forms. Each defect is in its lowest held charge, and a group such as OH is whole unless a note says otherwise. A layer's band edges are calculated apart, in the same functional on a k-mesh, and lined up by the potential at its inner atoms. They are the bulk material's, and lack a thin layer's confinement, though a monolayer's are those of the lone sheet. A crystal's have r²SCAN's shift from spin–orbit coupling, which nothing else has, and a glass's lie in the tails of its bands. Against 10 measured activation energies of H₂'s reaction with dangling bonds and of the H's loss, with zero-point terms, HSE06 was 0.35 eV off on average (16% of their size). That missed our marks, but beat predicting no change between like cases. The others' mean misses were: HISS 0.36 eV (17%), r²SCAN 0.39 eV (18%). At the Si and Ge of a channel, its barriers counted from H₂ in the gas were on average 0.33 eV too low (21%), and its energies to free an H atom 0.48 eV too high (18%). Some of the measured barriers count from H₂ dissolved in the oxide, which could move that first error by 0.1 eV (6%) either way. Those are all in Si, SiGe, SiC or SiO₂, and no other material's, passivant's or step's energy was checked. r²SCAN's anharmonic X–H stretches were on average 2.6% from 12 measured ones, some of them on free surfaces. That failed our check, as it did no better between like cases than predicting no change. Against 10 measured levels of dangling bonds at Si and SiC under SiO₂, HSE06 was 0.58 eV off on average (28% of the gap). That failed our check, as it did no better between like cases than predicting no change. On Si its +1/0 levels were on average 0.31 eV too low (28%), and its 0/−1 levels 0.13 eV too high (12%). On SiC those of a C adatom over a second-layer C, which may not be the measured centre, were 2.01 eV too high (62%). On the hollow site, which was tried afterwards, its +1/0 level was 0.43 eV too low (13%), and its 0/−1 level 0.92 eV too high (28%). Against 46 measured levels of main-group defects in bulk crystals, placed in the middle of such stacks' channels, HSE06 gave a value for 43, and was 0.13 eV off on average (7% of the gap). That missed our marks, but beat predicting no change between like cases. Against 24 measured levels of transition metals placed likewise, HSE06 was 0.18 eV off on average (13% of the gap). That passed our check. Against 9 measured levels in insulators, which are less surely assigned, HSE06 gave a value for 7, and was 0.54 eV off on average (8% of the insulator's calculated gap), mostly too low. That missed our marks, but beat predicting no change between like cases. Against 36 measured valence offsets at insulators, HSE06 was 0.73 eV off on average (36% of their size), mostly too low. That missed our marks, but beat predicting no change between like cases. HSE06's isotropic hyperfine couplings were a median of 22% from 9 measured ones. That missed our marks, but beat predicting no change between like cases. For Si₃N₄ on the polar faces of GaN, the HSE06 barrier for holes from amorphous Si₃N₄ into GaN, at its (0001) face, is 0.10 eV (23%) over the median of 4 laboratories' measurements, which span 1.6 eV. For Si₃N₄ on the polar faces of GaN, the HSE06 barrier for holes from GaN into amorphous Si₃N₄, at its (000-1) face, is 0.51 eV (11% of the latter layer's calculated gap) under the median of 2 laboratories' measurements. At the nitride's K centre (a dangling bond on Si with three N behind it), HSE06 had the neutral's spin on that Si, as measured, at 6 of 6 sites, and the measured negative U at 2 of 6 sites (with no value at 1). The mean of its two levels was 1.22 eV too low (27% of the gap). This is no independent check. "}, {"for": ["25%: a vacancy of N, with Al₀.₂₅Ga₀.₇₅N"], "about": "Plane-wave PAW DFT, with waves that fade out about a cutoff of 510 eV and end at 561, the one k-point (¼, ¼, ¼) and 0.01 eV of Gaussian smearing. The meta-GGA r²SCAN and the screened hybrid HSE06 each relaxed all the atoms, at a fixed lattice. The learned potential PET-MAD proposed the forms. Each defect is in its lowest held charge, and a group such as OH is whole unless a note says otherwise. A layer's band edges are calculated apart, in the same functional on a k-mesh, and lined up by the potential at its inner atoms. They are the bulk material's, and lack a thin layer's confinement, though a monolayer's are those of the lone sheet. A crystal's have r²SCAN's shift from spin–orbit coupling, which nothing else has, and a glass's lie in the tails of its bands. Against 10 measured activation energies of H₂'s reaction with dangling bonds and of the H's loss, with zero-point terms, HSE06 was 0.35 eV off on average (16% of their size). That missed our marks, but beat predicting no change between like cases. The others' mean misses were: HISS 0.36 eV (17%), r²SCAN 0.39 eV (18%). At the Si and Ge of a channel, its barriers counted from H₂ in the gas were on average 0.33 eV too low (21%), and its energies to free an H atom 0.48 eV too high (18%). Some of the measured barriers count from H₂ dissolved in the oxide, which could move that first error by 0.1 eV (6%) either way. Those are all in Si, SiGe, SiC or SiO₂, and no other material's, passivant's or step's energy was checked. r²SCAN's anharmonic X–H stretches were on average 2.6% from 12 measured ones, some of them on free surfaces. That failed our check, as it did no better between like cases than predicting no change. Against 10 measured levels of dangling bonds at Si and SiC under SiO₂, HSE06 was 0.58 eV off on average (28% of the gap). That failed our check, as it did no better between like cases than predicting no change. On Si its +1/0 levels were on average 0.31 eV too low (28%), and its 0/−1 levels 0.13 eV too high (12%). On SiC those of a C adatom over a second-layer C, which may not be the measured centre, were 2.01 eV too high (62%). On the hollow site, which was tried afterwards, its +1/0 level was 0.43 eV too low (13%), and its 0/−1 level 0.92 eV too high (28%). Against 46 measured levels of main-group defects in bulk crystals, placed in the middle of such stacks' channels, HSE06 gave a value for 43, and was 0.13 eV off on average (7% of the gap). That missed our marks, but beat predicting no change between like cases. Against 24 measured levels of transition metals placed likewise, HSE06 was 0.18 eV off on average (13% of the gap). That passed our check. Against 9 measured levels in insulators, which are less surely assigned, HSE06 gave a value for 7, and was 0.54 eV off on average (8% of the insulator's calculated gap), mostly too low. That missed our marks, but beat predicting no change between like cases. Against 36 measured valence offsets at insulators, HSE06 was 0.73 eV off on average (36% of their size), mostly too low. That missed our marks, but beat predicting no change between like cases. HSE06's isotropic hyperfine couplings were a median of 22% from 9 measured ones. That missed our marks, but beat predicting no change between like cases. For Si₃N₄ on the polar faces of Al₀.₂₅Ga₀.₇₅N, the HSE06 barrier for holes from Al₀.₂₅Ga₀.₇₅N into amorphous Si₃N₄, at its (0001) face, is 0.83 eV (19% of the latter layer's calculated gap) under one laboratory's measurement. For Si₃N₄ on the polar faces of Al₀.₂₅Ga₀.₇₅N, the HSE06 barrier for electrons from Al₀.₂₅Ga₀.₇₅N into amorphous Si₃N₄, at its (0001) face, is 0.70 eV (94%) over one laboratory's measurement. At the nitride's K centre (a dangling bond on Si with three N behind it), HSE06 had the neutral's spin on that Si, as measured, at 6 of 6 sites, and the measured negative U at 2 of 6 sites (with no value at 1). The mean of its two levels was 1.22 eV too low (27% of the gap). This is no independent check. "}], "members": [{"member": "0%: a vacancy of N, with GaN", "HSE06": 2.54, "HISS": 2.81, "TASK": 2.17, "r²SCAN": 1.94}, {"member": "25%: a vacancy of N, with Al₀.₂₅Ga₀.₇₅N", "HSE06": 3.21, "HISS": 3.59, "TASK": 2.87, "r²SCAN": 2.58}], "agreement": {"margin": 0.05, "HISS against HSE06": {"on_each_member's_sign": {"agree": 2, "disagree": 0}, "on_each_pair's_order": {"agree": 1, "disagree": 0}, "mean_difference": 0.325, "mean_absolute_difference_as_percent_of_the_mean_size": 11.3, "mean_absolute_difference_in_changes_between_members_as_percent_of_their_mean_size": 16.4}, "TASK against HSE06": {"on_each_member's_sign": {"agree": 2, "disagree": 0}, "on_each_pair's_order": {"agree": 1, "disagree": 0}, "mean_difference": -0.355, "mean_absolute_difference_as_percent_of_the_mean_size": 12.3, "mean_absolute_difference_in_changes_between_members_as_percent_of_their_mean_size": 4.5}, "r²SCAN against HSE06": {"on_each_member's_sign": {"agree": 2, "disagree": 0}, "on_each_pair's_order": {"agree": 1, "disagree": 0}, "mean_difference": -0.615, "mean_absolute_difference_as_percent_of_the_mean_size": 21.4, "mean_absolute_difference_in_changes_between_members_as_percent_of_their_mean_size": 4.5}}}, {"quantity": "the level 0/−1 with the passivant, in eV over the valence edge of the material that each member names", "methods_and_checks": [{"for": ["0%: a vacancy of N, with GaN"], "about": "Plane-wave PAW DFT, with waves that fade out about a cutoff of 510 eV and end at 561, the one k-point (¼, ¼, ¼) and 0.01 eV of Gaussian smearing. The meta-GGA r²SCAN and the screened hybrid HSE06 each relaxed all the atoms, at a fixed lattice. The learned potential PET-MAD proposed the forms. Each defect is in its lowest held charge, and a group such as OH is whole unless a note says otherwise. A layer's band edges are calculated apart, in the same functional on a k-mesh, and lined up by the potential at its inner atoms. They are the bulk material's, and lack a thin layer's confinement, though a monolayer's are those of the lone sheet. A crystal's have r²SCAN's shift from spin–orbit coupling, which nothing else has, and a glass's lie in the tails of its bands. Against 10 measured activation energies of H₂'s reaction with dangling bonds and of the H's loss, with zero-point terms, HSE06 was 0.35 eV off on average (16% of their size). That missed our marks, but beat predicting no change between like cases. The others' mean misses were: HISS 0.36 eV (17%), r²SCAN 0.39 eV (18%). At the Si and Ge of a channel, its barriers counted from H₂ in the gas were on average 0.33 eV too low (21%), and its energies to free an H atom 0.48 eV too high (18%). Some of the measured barriers count from H₂ dissolved in the oxide, which could move that first error by 0.1 eV (6%) either way. Those are all in Si, SiGe, SiC or SiO₂, and no other material's, passivant's or step's energy was checked. r²SCAN's anharmonic X–H stretches were on average 2.6% from 12 measured ones, some of them on free surfaces. That failed our check, as it did no better between like cases than predicting no change. Against 10 measured levels of dangling bonds at Si and SiC under SiO₂, HSE06 was 0.58 eV off on average (28% of the gap). That failed our check, as it did no better between like cases than predicting no change. On Si its +1/0 levels were on average 0.31 eV too low (28%), and its 0/−1 levels 0.13 eV too high (12%). On SiC those of a C adatom over a second-layer C, which may not be the measured centre, were 2.01 eV too high (62%). On the hollow site, which was tried afterwards, its +1/0 level was 0.43 eV too low (13%), and its 0/−1 level 0.92 eV too high (28%). Against 46 measured levels of main-group defects in bulk crystals, placed in the middle of such stacks' channels, HSE06 gave a value for 43, and was 0.13 eV off on average (7% of the gap). That missed our marks, but beat predicting no change between like cases. Against 24 measured levels of transition metals placed likewise, HSE06 was 0.18 eV off on average (13% of the gap). That passed our check. Against 9 measured levels in insulators, which are less surely assigned, HSE06 gave a value for 7, and was 0.54 eV off on average (8% of the insulator's calculated gap), mostly too low. That missed our marks, but beat predicting no change between like cases. Against 36 measured valence offsets at insulators, HSE06 was 0.73 eV off on average (36% of their size), mostly too low. That missed our marks, but beat predicting no change between like cases. HSE06's isotropic hyperfine couplings were a median of 22% from 9 measured ones. That missed our marks, but beat predicting no change between like cases. For Si₃N₄ on the polar faces of GaN, the HSE06 barrier for holes from amorphous Si₃N₄ into GaN, at its (0001) face, is 0.10 eV (23%) over the median of 4 laboratories' measurements, which span 1.6 eV. For Si₃N₄ on the polar faces of GaN, the HSE06 barrier for holes from GaN into amorphous Si₃N₄, at its (000-1) face, is 0.51 eV (11% of the latter layer's calculated gap) under the median of 2 laboratories' measurements. At the nitride's K centre (a dangling bond on Si with three N behind it), HSE06 had the neutral's spin on that Si, as measured, at 6 of 6 sites, and the measured negative U at 2 of 6 sites (with no value at 1). The mean of its two levels was 1.22 eV too low (27% of the gap). This is no independent check. "}, {"for": ["25%: a vacancy of N, with Al₀.₂₅Ga₀.₇₅N"], "about": "Plane-wave PAW DFT, with waves that fade out about a cutoff of 510 eV and end at 561, the one k-point (¼, ¼, ¼) and 0.01 eV of Gaussian smearing. The meta-GGA r²SCAN and the screened hybrid HSE06 each relaxed all the atoms, at a fixed lattice. The learned potential PET-MAD proposed the forms. Each defect is in its lowest held charge, and a group such as OH is whole unless a note says otherwise. A layer's band edges are calculated apart, in the same functional on a k-mesh, and lined up by the potential at its inner atoms. They are the bulk material's, and lack a thin layer's confinement, though a monolayer's are those of the lone sheet. A crystal's have r²SCAN's shift from spin–orbit coupling, which nothing else has, and a glass's lie in the tails of its bands. Against 10 measured activation energies of H₂'s reaction with dangling bonds and of the H's loss, with zero-point terms, HSE06 was 0.35 eV off on average (16% of their size). That missed our marks, but beat predicting no change between like cases. The others' mean misses were: HISS 0.36 eV (17%), r²SCAN 0.39 eV (18%). At the Si and Ge of a channel, its barriers counted from H₂ in the gas were on average 0.33 eV too low (21%), and its energies to free an H atom 0.48 eV too high (18%). Some of the measured barriers count from H₂ dissolved in the oxide, which could move that first error by 0.1 eV (6%) either way. Those are all in Si, SiGe, SiC or SiO₂, and no other material's, passivant's or step's energy was checked. r²SCAN's anharmonic X–H stretches were on average 2.6% from 12 measured ones, some of them on free surfaces. That failed our check, as it did no better between like cases than predicting no change. Against 10 measured levels of dangling bonds at Si and SiC under SiO₂, HSE06 was 0.58 eV off on average (28% of the gap). That failed our check, as it did no better between like cases than predicting no change. On Si its +1/0 levels were on average 0.31 eV too low (28%), and its 0/−1 levels 0.13 eV too high (12%). On SiC those of a C adatom over a second-layer C, which may not be the measured centre, were 2.01 eV too high (62%). On the hollow site, which was tried afterwards, its +1/0 level was 0.43 eV too low (13%), and its 0/−1 level 0.92 eV too high (28%). Against 46 measured levels of main-group defects in bulk crystals, placed in the middle of such stacks' channels, HSE06 gave a value for 43, and was 0.13 eV off on average (7% of the gap). That missed our marks, but beat predicting no change between like cases. Against 24 measured levels of transition metals placed likewise, HSE06 was 0.18 eV off on average (13% of the gap). That passed our check. Against 9 measured levels in insulators, which are less surely assigned, HSE06 gave a value for 7, and was 0.54 eV off on average (8% of the insulator's calculated gap), mostly too low. That missed our marks, but beat predicting no change between like cases. Against 36 measured valence offsets at insulators, HSE06 was 0.73 eV off on average (36% of their size), mostly too low. That missed our marks, but beat predicting no change between like cases. HSE06's isotropic hyperfine couplings were a median of 22% from 9 measured ones. That missed our marks, but beat predicting no change between like cases. For Si₃N₄ on the polar faces of Al₀.₂₅Ga₀.₇₅N, the HSE06 barrier for holes from Al₀.₂₅Ga₀.₇₅N into amorphous Si₃N₄, at its (0001) face, is 0.83 eV (19% of the latter layer's calculated gap) under one laboratory's measurement. For Si₃N₄ on the polar faces of Al₀.₂₅Ga₀.₇₅N, the HSE06 barrier for electrons from Al₀.₂₅Ga₀.₇₅N into amorphous Si₃N₄, at its (0001) face, is 0.70 eV (94%) over one laboratory's measurement. At the nitride's K centre (a dangling bond on Si with three N behind it), HSE06 had the neutral's spin on that Si, as measured, at 6 of 6 sites, and the measured negative U at 2 of 6 sites (with no value at 1). The mean of its two levels was 1.22 eV too low (27% of the gap). This is no independent check. "}], "members": [{"member": "0%: a vacancy of N, with GaN", "note": "In HSE06 these two charges are never the lowest together. ", "HSE06": 1.39, "HISS": 1.63, "TASK": 0.91, "r²SCAN": 0.87}, {"member": "25%: a vacancy of N, with Al₀.₂₅Ga₀.₇₅N", "note": "In HSE06 these two charges are never the lowest together.", "HSE06": 2.51, "HISS": 2.94, "TASK": 2.09, "r²SCAN": 1.94}], "agreement": {"margin": 0.05, "HISS against HSE06": {"on_each_member's_sign": {"agree": 2, "disagree": 0}, "on_each_pair's_order": {"agree": 1, "disagree": 0}, "mean_difference": 0.335, "mean_absolute_difference_as_percent_of_the_mean_size": 17.2, "mean_absolute_difference_in_changes_between_members_as_percent_of_their_mean_size": 17.0}, "TASK against HSE06": {"on_each_member's_sign": {"agree": 2, "disagree": 0}, "on_each_pair's_order": {"agree": 1, "disagree": 0}, "mean_difference": -0.45, "mean_absolute_difference_as_percent_of_the_mean_size": 23.1, "mean_absolute_difference_in_changes_between_members_as_percent_of_their_mean_size": 5.4}, "r²SCAN against HSE06": {"on_each_member's_sign": {"agree": 2, "disagree": 0}, "on_each_pair's_order": {"agree": 1, "disagree": 0}, "mean_difference": -0.545, "mean_absolute_difference_as_percent_of_the_mean_size": 27.9, "mean_absolute_difference_in_changes_between_members_as_percent_of_their_mean_size": 4.5}}}]}